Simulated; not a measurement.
{"series": "A molecule breaks one of a surface atom's bonds (the etchant: HX; the proton's relay: none; the surface: Si₀.₅Ge₀.₅(100)-(2×1), with one X on each dimer atom; the site: atom 54, (*Ge)(*Si)GeX₂; the bond: to *Si (a back bond); the atom's end groups: X₂; the atom's bonds to the solid: 2; the earlier steps: 1 × X₂)", "what_changes": "the halogen X", "about": "These values are gathered from the members' own records, and the series may have further members that aren't given here. A pair of members is compared in the methods that have both. The methods disagree on it if two put it in opposite orders, each by more than any stated margin, and it's otherwise too close to tell if one is within that margin. Signs are counted likewise. A percentage is null where the mean size is within the margin. Agreement between methods doesn't show that they're right.", "quantities": [{"quantity": "the adsorption energy, in eV", "methods_and_checks": [{"for": ["F"], "about": "Plane-wave PAW DFT on slabs in VASP 6.6.1, with no zero-point terms. A learned potential proposed the structures, r²SCAN+rVV10 converged them, and any other method is a single point on those. Where 17 saddles from the same search were set against experiments, mostly for small molecules on silicon and metals, r²SCAN+rVV10's energy from the gas was off by 0.38 eV on average (70% of their mean size), and too low in 16. Against seven measured activation energies of eliminations from silanes, halodisilanes and germanes in the gas, r²SCAN+rVV10 with zero-point terms was off by 0.18 eV on average (8%), and missed our mark on the changes between like reactions (0.28 eV off, or about 100% of their mean size). On those molecules ωB97M-V (7%) and CCSD(T) (5%) met our marks. The highest step of one atom's removal didn't predict the measured activation energies of eight whole etches of Si and SiO₂, and missed our mark. Three of those, all by halogens or their atoms, had a stage for which no path to a stable product was found, and the other five were off by 0.8 eV on average (about 80%). These checks, and any counts of repeated searches, are from calculations in our DFT code, another code. The quickest 26 of 28 steps that were searched afresh in both codes had the same sort of outcome, though in one a search found only a part of the path. Their r²SCAN+rVV10 barriers and other energies differed by a mean 0.018 eV (under 2%), and by at most 0.05 eV but for two reaction energies (0.13 and 0.28 eV), whose searches probably found different products. The other 2 weren't compared. RPBE has no dispersion term, so can put a state that dispersion binds, as it does a large adsorbed molecule, far too high. The methods' agreement is therefore also counted without it. A value “on a cluster” is a hybrid's on the slab, corrected to the named method on a cluster that is cut from it, and so isn't independent of that hybrid's."}, {"for": ["Cl"], "about": "Plane-wave PAW DFT on slabs in VASP 6.6.1, with no zero-point terms. A learned potential proposed the structures, r²SCAN+rVV10 converged them, and any other method is a single point on those. Where 17 saddles from the same search were set against experiments, mostly for small molecules on silicon and metals, r²SCAN+rVV10's energy from the gas was off by 0.38 eV on average (70% of their mean size), and too low in 16. Against seven measured activation energies of eliminations from silanes, halodisilanes and germanes in the gas, r²SCAN+rVV10 with zero-point terms was off by 0.18 eV on average (8%), and missed our mark on the changes between like reactions (0.28 eV off, or about 100% of their mean size). On those molecules ωB97M-V (7%) and CCSD(T) (5%) met our marks. The highest step of one atom's removal didn't predict the measured activation energies of eight whole etches of Si and SiO₂, and missed our mark. Three of those, all by halogens or their atoms, had a stage for which no path to a stable product was found, and the other five were off by 0.8 eV on average (about 80%). These checks, and any counts of repeated searches, are from calculations in our DFT code, another code. The quickest 26 of 28 steps that were searched afresh in both codes had the same sort of outcome, though in one a search found only a part of the path. Their r²SCAN+rVV10 barriers and other energies differed by a mean 0.018 eV (under 2%), and by at most 0.05 eV but for two reaction energies (0.13 and 0.28 eV), whose searches probably found different products. The other 2 weren't compared. RPBE has no dispersion term, so can put a state that dispersion binds, as it does a large adsorbed molecule, far too high. The methods' agreement is therefore also counted without it."}], "members": [{"member": "F", "note": "Its own record lists a doubt.", "r²SCAN+rVV10": -0.57, "CCSD(T) on a cluster": -0.43, "HSE06-D3(BJ)": -0.42, "rev-vdW-DF2": -0.46, "RPBE": -0.03, "ωB97M-V on a cluster": -0.47}, {"member": "Cl", "note": "Its own record lists a doubt. Its layer is crowded, and the value includes that strain or its relief.", "r²SCAN+rVV10": -0.18, "HSE06-D3(BJ)": -0.19, "rev-vdW-DF2": -0.18, "RPBE": 0.04}], "agreement": {"margin": 0.03, "all methods but CCSD(T) on a cluster and RPBE and ωB97M-V on a cluster": {"on_each_member's_sign": {"agree": 2, "disagree": 0}, "on_each_pair's_order": {"agree": 1, "disagree": 0}}, "all methods": {"on_each_member's_sign": {"agree": 0, "disagree": 1, "too_close_to_tell": 1}, "on_each_pair's_order": {"agree": 1, "disagree": 0}}, "HSE06-D3(BJ) against r²SCAN+rVV10": {"on_each_member's_sign": {"agree": 2, "disagree": 0}, "on_each_pair's_order": {"agree": 1, "disagree": 0}, "mean_difference": 0.07, "mean_absolute_difference_as_percent_of_the_mean_size": 21.3, "mean_absolute_difference_in_changes_between_members_as_percent_of_their_mean_size": 41.0}, "rev-vdW-DF2 against r²SCAN+rVV10": {"on_each_member's_sign": {"agree": 2, "disagree": 0}, "on_each_pair's_order": {"agree": 1, "disagree": 0}, "mean_difference": 0.055, "mean_absolute_difference_as_percent_of_the_mean_size": 14.7, "mean_absolute_difference_in_changes_between_members_as_percent_of_their_mean_size": 28.2}, "RPBE against r²SCAN+rVV10": {"on_each_member's_sign": {"agree": 0, "disagree": 1, "too_close_to_tell": 1}, "on_each_pair's_order": {"agree": 1, "disagree": 0}, "mean_difference": 0.38, "mean_absolute_difference_as_percent_of_the_mean_size": 101.3, "mean_absolute_difference_in_changes_between_members_as_percent_of_their_mean_size": 82.1}}}, {"quantity": "the reaction energy, in eV", "methods_and_checks": [{"for": ["F"], "about": "Plane-wave PAW DFT on slabs in VASP 6.6.1, with no zero-point terms. A learned potential proposed the structures, r²SCAN+rVV10 converged them, and any other method is a single point on those. Where 17 saddles from the same search were set against experiments, mostly for small molecules on silicon and metals, r²SCAN+rVV10's energy from the gas was off by 0.38 eV on average (70% of their mean size), and too low in 16. Against seven measured activation energies of eliminations from silanes, halodisilanes and germanes in the gas, r²SCAN+rVV10 with zero-point terms was off by 0.18 eV on average (8%), and missed our mark on the changes between like reactions (0.28 eV off, or about 100% of their mean size). On those molecules ωB97M-V (7%) and CCSD(T) (5%) met our marks. The highest step of one atom's removal didn't predict the measured activation energies of eight whole etches of Si and SiO₂, and missed our mark. Three of those, all by halogens or their atoms, had a stage for which no path to a stable product was found, and the other five were off by 0.8 eV on average (about 80%). These checks, and any counts of repeated searches, are from calculations in our DFT code, another code. The quickest 26 of 28 steps that were searched afresh in both codes had the same sort of outcome, though in one a search found only a part of the path. Their r²SCAN+rVV10 barriers and other energies differed by a mean 0.018 eV (under 2%), and by at most 0.05 eV but for two reaction energies (0.13 and 0.28 eV), whose searches probably found different products. The other 2 weren't compared. RPBE has no dispersion term, so can put a state that dispersion binds, as it does a large adsorbed molecule, far too high. The methods' agreement is therefore also counted without it. A value “on a cluster” is a hybrid's on the slab, corrected to the named method on a cluster that is cut from it, and so isn't independent of that hybrid's."}, {"for": ["Cl"], "about": "Plane-wave PAW DFT on slabs in VASP 6.6.1, with no zero-point terms. A learned potential proposed the structures, r²SCAN+rVV10 converged them, and any other method is a single point on those. Where 17 saddles from the same search were set against experiments, mostly for small molecules on silicon and metals, r²SCAN+rVV10's energy from the gas was off by 0.38 eV on average (70% of their mean size), and too low in 16. Against seven measured activation energies of eliminations from silanes, halodisilanes and germanes in the gas, r²SCAN+rVV10 with zero-point terms was off by 0.18 eV on average (8%), and missed our mark on the changes between like reactions (0.28 eV off, or about 100% of their mean size). On those molecules ωB97M-V (7%) and CCSD(T) (5%) met our marks. The highest step of one atom's removal didn't predict the measured activation energies of eight whole etches of Si and SiO₂, and missed our mark. Three of those, all by halogens or their atoms, had a stage for which no path to a stable product was found, and the other five were off by 0.8 eV on average (about 80%). These checks, and any counts of repeated searches, are from calculations in our DFT code, another code. The quickest 26 of 28 steps that were searched afresh in both codes had the same sort of outcome, though in one a search found only a part of the path. Their r²SCAN+rVV10 barriers and other energies differed by a mean 0.018 eV (under 2%), and by at most 0.05 eV but for two reaction energies (0.13 and 0.28 eV), whose searches probably found different products. The other 2 weren't compared. RPBE has no dispersion term, so can put a state that dispersion binds, as it does a large adsorbed molecule, far too high. The methods' agreement is therefore also counted without it."}], "members": [{"member": "F", "note": "Its own record lists a doubt.", "r²SCAN+rVV10": -0.26, "CCSD(T) on a cluster": -0.14, "HSE06-D3(BJ)": -0.04, "rev-vdW-DF2": -0.17, "RPBE": 0.14, "ωB97M-V on a cluster": -0.21}, {"member": "Cl", "note": "Its own record lists a doubt. Its layer is crowded, and the value includes that strain or its relief.", "r²SCAN+rVV10": 0.11, "HSE06-D3(BJ)": 0.19, "rev-vdW-DF2": 0.1, "RPBE": 0.86}], "agreement": {"margin": 0.03, "all methods but CCSD(T) on a cluster and RPBE and ωB97M-V on a cluster": {"on_each_member's_sign": {"agree": 2, "disagree": 0}, "on_each_pair's_order": {"agree": 1, "disagree": 0}}, "all methods": {"on_each_member's_sign": {"agree": 1, "disagree": 1}, "on_each_pair's_order": {"agree": 1, "disagree": 0}}, "HSE06-D3(BJ) against r²SCAN+rVV10": {"on_each_member's_sign": {"agree": 2, "disagree": 0}, "on_each_pair's_order": {"agree": 1, "disagree": 0}, "mean_difference": 0.15, "mean_absolute_difference_as_percent_of_the_mean_size": 81.1, "mean_absolute_difference_in_changes_between_members_as_percent_of_their_mean_size": 37.8}, "rev-vdW-DF2 against r²SCAN+rVV10": {"on_each_member's_sign": {"agree": 2, "disagree": 0}, "on_each_pair's_order": {"agree": 1, "disagree": 0}, "mean_difference": 0.04, "mean_absolute_difference_as_percent_of_the_mean_size": 27.0, "mean_absolute_difference_in_changes_between_members_as_percent_of_their_mean_size": 27.0}, "RPBE against r²SCAN+rVV10": {"on_each_member's_sign": {"agree": 1, "disagree": 1}, "on_each_pair's_order": {"agree": 1, "disagree": 0}, "mean_difference": 0.575, "mean_absolute_difference_as_percent_of_the_mean_size": 310.8, "mean_absolute_difference_in_changes_between_members_as_percent_of_their_mean_size": 94.6}}}]}